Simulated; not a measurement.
{"formula": "InCr3Se3", "space_group": "P6_3/m", "property": "refractive index and optical absorption", "method": {"name": "r²SCAN by independent particles, moved to HSE06's gap, without excitons, local fields, phonons or spin–orbit coupling", "program": "dft", "known_error": "We have no test on magnets, and in our tests on 54 other crystals with direct gaps over 1.2 eV, it missed the refractive index measured below the gap by 3% on average."}, "notes": ["In a magnet one shift for all transitions is crude, and those within an ion's own shell, which colour many such crystals, are missing. Its magnetic order, with its orbitals, has less symmetry than the given structure, and so adds to any difference between polarisations. Domains, or warmth, would average that part out.", "Spin–orbit coupling, which is left out, may change the gap and this spectrum.", "HSE06 can open a false gap in a magnetic chalcogenide, pnictide or intermetallic compound of V, Cr, Fe, Co or Ni that is really a metal, or make a real gap far too wide: in one of our tests three times the measured one.", "The onsets share the error of HSE06's gap. In our tests on 44 magnetic insulators of 3d metals, HSE06 missed the measured gap, mostly an edge of absorption, by 0.7 eV on average, and was usually too wide.", "The remaining notes are on the crystal's structure and ground state.", "A non-collinear magnetic order, of which none was calculated, may be lower.", "r²SCAN can choose the wrong magnetic order, or give one to a crystal that really has none.", "r²SCAN puts the magnetic metals Cr, Fe and Co too low in energy beside many of their compounds, so this crystal's energy above the hull may be too high."], "caution": "Some of these results are doubtful; see the notes after them.", "structure": {"cell": {"a": 8.878, "c": 4.563}, "sites": [["In", "2c", "1/3", "2/3", 0.25], ["Cr", "6h", 0.0441, 0.2159, 0.25], ["Se", "6h", 0.3584, 0.2855, 0.25]], "relaxed_in": "r²SCAN", "starting_structure": "a guess, made by putting other elements into another crystal's structure, and relaxing or resizing it with learned potentials"}, "values": {"refractive_index_at_long_wavelengths": 3.28, "electronic_permittivity": 10.8, "refractive_index_at_589_nm": 3.68, "refractive_index_at_589_nm_by_polarisation": {"across c": 3.83, "along c": 3.4}, "birefringence_at_long_wavelengths": 0.265, "birefringence_at_589_nm": 0.464, "abbe_number": null, "onset_of_direct_absorption_at_1_per_μm_eV": 1.39, "onset_above_band_gap_eV": 0.04, "onset_of_direct_absorption_at_10_per_μm_eV": 1.72, "direct_absorption_at_589_nm_per_μm": 21, "efficiency_of_an_ideal_solar_cell_0.5_μm_thick_by_direct_absorption_percent": 31.7}, "ground_state": {"method": "r²SCAN", "program": "dft", "energy_above_hull_meV_per_atom": 90, "magnetic_order": "antiferromagnetic"}, "notes_on_the_results": {"notes": ["Every transition is moved up by 0.64 eV, which makes the least direct gap 1.35 eV, as in HSE06. That is also its band gap.", "The transition across r²SCAN's least direct gap is forbidden or nearly so: its Kane energy 2|p|²/m is under 0.01 eV. The first transition at that point whose mean Kane energy is 1 eV or more lies 0.44 eV higher.", "Some polarisation reaches 1 per μm at 1.37 eV, and at 1.56 eV all of them do, a spread of 0.18 eV. By axis, it is first reached at 1.38 eV across c and 1.56 eV along c.", "Up to 8 eV, the mean ε₂, smoothed by 0.1 eV, has peaks of 11 at 2.6 eV and 12 at 4.9 eV.", "Light of 589 nm lies above the direct gap, so the index there is the real part of a complex one, which we haven't tested and which can change fast with the wavelength. The mean index doesn't rise from 656 nm to 486, where it is 3.96 and 3.78, so it has no Abbe number.", "Sunlight (AM1.5G) offers 34.7 mA/cm² above the band gap of 1.35 eV, of which a film 500 nm thick on a mirror, with no reflection at its front, absorbs 32.7. With only the radiative loss of a perfect absorber with that gap, a film's efficiency would be 31.7%.", "The order of its spins splits polarisations that the given structure makes alike, so the spread of the onsets is unsure, and the birefringence may owe something to that order.", "The remaining notes are on the crystal's structure and ground state.", "The crystal's relaxation moved far from the starting structure.", "In its magnetic order, a distortion strains the crystal by up to 0.2%, which is averaged out in the structure that is given.", "Without a U, the gap in r²SCAN of a compound with moments on an open d shell can be several times too narrow."]}, "run_times": {"this_property": ["HSE06 single point with band energies (28 atoms, 18 k-points, bands at 10 k-points, spin-polarised): 2.8 min on 32 vCPUs (Intel Xeon).", "r²SCAN single point with independent-particle optics (28 atoms, 72 k-points, 382 bands, k·p interpolation between the k-points, spin-polarised): 5.2 min on 16 vCPUs (Intel Xeon).", "r²SCAN single point with independent-particle optics (28 atoms, 72 k-points, 1 k-point for the optics, 100 empty bands, spin-polarised): 2.1 min on 16 vCPUs (Intel Xeon).", "Together these used 3.4 vCPU-hours."]}}